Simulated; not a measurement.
{"formula": "C22H24N4O10", "space_group": "P-1", "property": "orbital make-up of the electronic states", "method": {"name": "r²SCAN+rVV10, with Löwdin's projections of the states", "program": "our DFT code", "known_error": "In our tests on 61 crystals, our DFT code and VASP agreed within 0.05 eV on a centre and 1 point on a share nine times in ten, but another choice of orbitals often changes a share by 10 to 60% of itself, and typically moves a centre by 0.1 eV, or by 0.3 for an early metal's d and 0.7 for a metal's p."}, "notes": ["Our DFT code projects the states on free atoms' orbitals, made orthogonal by Löwdin's method, and our own script averages over energy, so counts and shares are approximate.", "A shell's centre is the mean energy of the middle 80% of its filled states, over all its element's atoms, and its marks are the means around their 10% and 90% points. Its count includes its share of the bonds, so a formally empty shell has one too.", "What a shell has below the lowest energy that is counted, as in the 2s bands of N, O and F, is left out, so its count can be short.", "Energies are from the valence-band top, and states are counted down to −12 eV. A shell may have gaps between its marks, so its centre is a mean and needn't be a level. Weight in a distant band can pull a mark far out, and the centre too.", "The shares of the highest filled and the lowest empty state are means over any states that are degenerate with them. Those within 0.3 eV can differ, since a flatter band nearby can outweigh that state.", "The rest of the states lies in shells that aren't named, such as most elements' outer s, or in no orbital, as between the atoms.", "The remaining notes are on the crystal's structure and ground state.", "In a crystal of molecules, the gap in r²SCAN+rVV10 was typically 35 to 45% narrower than by G₀W₀ in our tests."], "values": {"filled_shells": {"C 2p": {"electrons_per_atom": 2.6, "centre_eV": -5.25, "lower_mark_eV": -9.3, "upper_mark_eV": -1.7}, "H 1s": {"electrons_per_atom": 0.6, "centre_eV": -5.6, "lower_mark_eV": -9.6, "upper_mark_eV": -2.8}, "O 2p": {"electrons_per_atom": 4.7, "centre_eV": -3.88, "lower_mark_eV": -8.2, "upper_mark_eV": -1.1}, "N 2p": {"electrons_per_atom": 3.0, "centre_eV": -4.19, "lower_mark_eV": -7.9, "upper_mark_eV": -0.2}}, "shares_within_0.3_eV_of_the_valence_band_top_percent": {"N 2p": 65, "C 2p": 15, "O 2p": 1, "H 1s": 1, "the rest": 19}, "shares_within_0.3_eV_of_the_conduction_band_bottom_percent": {"C 2p": 50, "N 2p": 46, "O 2p": 2, "the rest": 3}, "shares_of_the_highest_filled_state_percent": {"N 2p": 62, "C 2p": 19, "O 2p": 1, "H 1s": 1, "the rest": 18}, "shares_of_the_lowest_empty_state_percent": {"N 2p": 48, "C 2p": 47, "O 2p": 2, "the rest": 3}}, "structure": {"cell": {"a": 6.343, "b": 6.691, "c": 13.112, "alpha": 83.9, "beta": 87.13, "gamma": 81.35}, "sites": [["C", "2i", -0.0125, 0.1522, 0.1672], ["C", "2i", 0.0359, 0.2585, 0.9864], ["C", "2i", 0.2454, 0.8662, 0.4601], ["C", "2i", 0.3236, 0.7136, 0.9397], ["C", "2i", 0.3357, 0.2829, 0.7442], ["C", "2i", 0.3118, 0.3533, 0.3621], ["C", "2i", 0.3298, 0.3096, 0.5538], ["C", "2i", 0.3426, 0.8338, 0.3644], ["C", "2i", 0.3583, 0.804, 0.5496], ["C", "2i", 0.4296, 0.2833, 0.4579], ["C", "2i", 0.4439, 0.2524, 0.6428], ["H", "2i", 0.0472, 1.0033, 0.8147], ["H", "2i", 0.044, 0.6772, 0.0846], ["H", "2i", 0.0918, 0.7548, 0.7747], ["H", "2i", 0.0294, 0.4845, 0.3205], ["H", "2i", 0.1589, 0.1536, 0.1665], ["H", "2i", 0.1645, 0.3768, 0.5584], ["H", "2i", 0.2513, 0.8787, 0.2961], ["H", "2i", 0.2811, 0.8247, 0.6239], ["H", "2i", 0.3557, 0.2179, 0.8903], ["H", "2i", 0.3612, 0.6537, 0.0181], ["H", "2i", 0.3849, 0.6011, 0.8871], ["H", "2i", 0.4, 0.8484, 0.9192], ["O", "2i", 0.1061, 0.4155, 0.3818], ["O", "2i", 0.1516, 0.3717, 0.7542], ["O", "2i", 0.2339, 0.2127, 0.988], ["O", "2i", 0.395, 0.355, 0.2765], ["O", "2i", 0.449, 0.2031, 0.8228], ["N", "2i", 0.0332, 0.9653, 0.4586], ["N", "2i", 0.0938, 0.7642, 0.9322]], "relaxed_in": "r²SCAN+rVV10", "starting_structure": "a measured one from the Crystallography Open Database"}, "ground_state": {"method": "r²SCAN+rVV10", "program": "our DFT code", "energy_above_hull_meV_per_atom": 209, "magnetic_order": "none"}, "notes_on_the_results": {"notes": ["The remaining notes are on the crystal's structure and ground state.", "Its volume ends 10% smaller and its cell's b ends 7% shorter than in the measured structure from which it began. The calculation leaves out thermal and zero-point expansion."]}, "run_times": {"this_property": ["Our DFT code, r²SCAN+rVV10 single point with density of states (60 atoms, 48 k-points, 405-point k-mesh for the density of states): 2.0 min on 16 vCPUs (AMD EPYC)."]}}